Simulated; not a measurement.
{"formula": "C9H9ClO3", "space_group": "P2_1", "property": "spin–orbit splittings at the band edges", "method": {"name": "r²SCAN with spin–orbit coupling", "program": "dft", "known_error": "In our tests on 11 semiconductors with no atom heavier than tellurium, r²SCAN's split-off energies were typically 5% under the measured ones (in Carrier and Wei, arXiv:cond-mat/0403409), while its gaps are usually too narrow, and its spin splittings have had only one test against measurement (Sakano et al., arXiv:1205.3005)."}, "notes": ["The bands, and so the gap, were made self-consistent with spin–orbit coupling, with no atom moved.", "Coordinates of k are in the reciprocal axes of the conventional cell.", "The remaining notes are on the crystal's structure and ground state.", "In a crystal of molecules, the gap in r²SCAN+rVV10 was typically 35 to 45% narrower than by G₀W₀ in our tests."], "values": {"r²SCAN_gap_without_the_coupling_eV": 3.4, "r²SCAN_gap_with_the_coupling_eV": 3.4, "valence_top_at": "Γ", "conduction_bottom_at": "zone-boundary point k = (0, 0, 0.5)", "valence_spin_splitting_meV": 0, "valence_spin_splitting_coefficient_α_eV_Å": "under 0.05", "conduction_spin_splitting_meV": 0, "conduction_spin_splitting_coefficient_α_eV_Å": "under 0.05"}, "structure": {"cell": {"a": 6.169, "b": 6.873, "c": 10.479, "beta": 104.33}, "sites": [["C", "2a", 0.009, 0, 0.0097], ["C", "2a", 0.0218, 0.0444, 0.882], ["C", "2a", 0.0867, 0.4278, 0.4135], ["C", "2a", 0.179, 0.5878, 0.3418], ["C", "2a", 0.195, 0.0194, 0.114], ["C", "2a", 0.2249, 0.1007, 0.858], ["C", "2a", 0.3956, 0.0817, 0.09], ["C", "2a", 0.4128, 0.1204, 0.9631], ["C", "2a", 0.4216, 0.6256, 0.4129], ["H", "2a", 0.0682, 0.1526, 0.432], ["H", "2a", 0.0793, 0.7188, 0.3439], ["H", "2a", 0.1489, 0.452, 0.9739], ["H", "2a", 0.1836, 0.99, 0.2135], ["H", "2a", 0.242, 0.1325, 0.7598], ["H", "2a", 0.4369, 0.6557, 0.5168], ["H", "2a", 0.43, 0.667, 0.0551], ["H", "2a", 0.4826, 0.7514, 0.3683], ["H", "2a", 0.4763, 0.999, 0.5961], ["O", "2a", -0.0057, 0.461, 0.5026], ["O", "2a", 0.1242, 0.2525, 0.3771], ["O", "2a", 0.1766, 0.5335, 0.2112], ["Cl", "2a", 0.3705, 0.6066, 0.7781]], "relaxed_in": "r²SCAN+rVV10", "starting_structure": "a measured one from the Crystallography Open Database"}, "ground_state": {"method": "r²SCAN+rVV10", "program": "dft", "energy_above_hull_meV_per_atom": 217, "magnetic_order": "none"}, "notes_on_the_results": {"notes": ["Without the coupling, neither edge is a threefold level that lies clear of the other bands, so no split-off energy is given.", "Spins at the valence edge: the band's two branches lie within 1 meV of each other. Near Γ they have no splitting that is linear in k, or one with a coefficient under 0.05 eV Å.", "Spins at the conduction edge: the band's two branches lie within 1 meV of each other. Near the zone-boundary point k = (0, 0, 0.5) they have no splitting that is linear in k, or one with a coefficient under 0.05 eV Å."]}, "run_times": {"this_property": ["r²SCAN single point (44 atoms, 24 k-points): 19 s on 4 vCPUs (AMD EPYC).", "r²SCAN single point (44 atoms, 90 k-points): 16 s on 16 vCPUs (AMD EPYC).", "r²SCAN single point with band energies, 3 runs (44 atoms, 24 k-points): from 8 s (bands at 10 k-points) to 20 s (bands at 76 k-points) on 16 vCPUs (AMD EPYC), summing to 41 s.", "r²SCAN+SOC single point with band energies (44 atoms, 24 k-points, with a search for the band edges over many further k-points): 1.8 min on 16 vCPUs (AMD EPYC).", "Together these used 46 vCPU-minutes."]}}